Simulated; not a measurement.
{"formula": "Lu3ScO6", "space_group": "R-3", "property": "Seebeck coefficient against doping and temperature", "of": {"carriers": "holes"}, "method": {"name": "Boltzmann equation at a constant relaxation time, on r²SCAN's bands with spin–orbit coupling", "program": "The DFT code and BoltzTraP2 26.3.1", "known_error": "In our only tests with gaps over 1 eV in r²SCAN, on three oxides and TiCoSb, whose gaps reach 2.2 eV, it fell short of all 14 measured coefficients, typically by a third."}, "notes": ["r²SCAN puts lutetium's filled 4f level too high, which may make the holes too heavy. In our tests on 66 wide-gap oxides of Lu, their conductivity mass in r²SCAN was typically 1.5 times that on HSE06's bands, and in 20 it was over twice that.", "BoltzTraP2 interpolated the bands from 54 k-points that symmetry leaves distinct, and misses further points near the edges by about 1 meV.", "Each mass is that of one parabolic band with as many holes and the same conductivity or Seebeck coefficient.", "The values without an axis are for grains of all orientations side by side.", "While one sign of carrier conducts, the coefficient depends on how the relaxation time changes with energy, and not on its length. The second set of values has scattering in proportion to the density of states, which in doped crystals missed measurements by more, nearly always falling short, and sometimes had the wrong sign.", "Doping only moves the Fermi level in the static crystal's bands, which is crude at 10²¹ per cm³. Phonon drag and polarons are left out, and whether the crystal can be so doped or so heated isn't calculated.", "The remaining notes are on the crystal's structure and ground state.", "The gap in r²SCAN is typically 20 to 30% too narrow, by our tests."], "caution": "Some of these results are doubtful; see the notes after them.", "structure": {"cell": {"a": 9.266, "c": 10.786}, "sites": [["Lu", "18f", 0.0411, 0.2666, 0.2062], ["Sc", "3a", 0, 0, 0], ["Sc", "3b", 0, 0, 0.5], ["O", "18f", 0.0258, 0.2112, 0.4024], ["O", "18f", 0.0279, 0.1865, 0.8771]], "relaxed_in": "r²SCAN", "starting_structure": "a guess, made by putting other elements into another crystal's structure, and relaxing or resizing it with learned potentials"}, "values": {"net_doping_per_cm3": [1e+18, 1e+19, 1e+20, 1e+21], "seebeck_coefficient_microvolt_per_K": {"300 K": [744, 546, 350, 164], "600 K": [824, 626, 428, 232], "900 K": [867, 668, 470, 273]}, "seebeck_coefficient_with_scattering_by_density_of_states_microvolt_per_K": {"300 K": [636, 438, 244, 76], "600 K": [756, 557, 360, 169], "900 K": [813, 615, 416, 221]}, "seebeck_coefficient_by_axis_microvolt_per_K": {"a": {"300 K": [736, 537, 342, 158], "600 K": [819, 621, 423, 227], "900 K": [861, 663, 465, 267]}, "c": {"300 K": [766, 568, 371, 179], "600 K": [836, 637, 439, 242], "900 K": [878, 680, 482, 284]}}, "conductivity_over_relaxation_time_1e18_per_ohm_m_s": {"300 K": [0.0022, 0.022, 0.21, 1.7], "600 K": [0.0011, 0.011, 0.11, 0.97], "900 K": [0.00072, 0.0072, 0.071, 0.67]}, "conductivity_over_relaxation_time_by_axis_1e18_per_ohm_m_s": {"a": {"300 K": [0.0024, 0.024, 0.23, 1.8], "600 K": [0.0011, 0.011, 0.11, 1.0], "900 K": [0.00073, 0.0073, 0.073, 0.69]}, "c": {"300 K": [0.0018, 0.018, 0.17, 1.5], "600 K": [0.00098, 0.0098, 0.097, 0.9], "900 K": [0.00069, 0.0069, 0.068, 0.65]}}, "fermi_level_below_the_valence_band_top_eV": {"300 K": [-0.16, -0.1, -0.04, 0.02], "600 K": [-0.4, -0.28, -0.16, -0.04], "900 K": [-0.65, -0.48, -0.3, -0.11]}, "conductivity_mass_in_electron_masses": {"300 K": [13, 13, 13, 16], "600 K": [26, 26, 26, 29], "900 K": [39, 39, 40, 42]}, "seebeck_mass_in_electron_masses": {"300 K": [7.0, 7.0, 7.0, 7.0], "600 K": [6.5, 6.5, 6.5, 6.3], "900 K": [6.0, 6.0, 6.0, 5.9]}, "highest_power_factor_over_relaxation_time_1e10_W_per_m_K2_s": {"300 K": 4.7, "600 K": 5.2, "900 K": 5.0}, "doping_at_that_power_factor_per_cm3": {"300 K": 8e+20, "600 K": 1e+21, "900 K": 1e+21}, "seebeck_coefficient_at_that_power_factor_microvolt_per_K": {"300 K": 185, "600 K": 232, "900 K": 273}, "gap_of_these_bands_eV": 4.61}, "ground_state": {"method": "r²SCAN", "program": "dft", "energy_above_hull_meV_per_atom": 0, "magnetic_order": "none"}, "notes_on_the_results": {"notes": ["The holes are so heavy that they may hop rather than move in bands, which the calculation assumes.", "The bands have a gap of 4.61 eV, against a gap of 4.77 eV without spin–orbit coupling.", "Within 0.3 eV of their top, the valence bands have maxima at Γ (one valley), at Γ (one valley, 0.07 eV lower), at the zone-boundary point k = (0, 1, 0.5) (one valley, 0.12 eV lower), at the zone-boundary point k = (0, 1, 0.5) (one valley, 0.19 eV lower) and further off at other points. Here k is in the reciprocal axes of the conventional cell. Valleys with a barrier of under 15 meV between them count as one.", "The highest power factor is sought among the dopings of 10¹⁷ to 10²¹ per cm³ that give the coefficient the carriers' own sign, and leave the Fermi level within 0.5 eV of the gap. At 600 and 900 K it is still rising at one of those limits."]}, "run_times": {"this_property": ["r²SCAN+SOC single point with band energies, 3 runs (20 atoms, 54 k-points): from 14 s (bands at 3 k-points) to 31 s (bands at 43 k-points) on 16 vCPUs (AMD EPYC), summing to 72 s.", "BoltzTraP2, band interpolation and Boltzmann transport (20 atoms, 36 bands, 54 irreducible k-points): 8 s on 4 vCPUs (Intel Xeon).", "BoltzTraP2, band interpolation and search for valleys (20 atoms, 36 bands, 54 irreducible k-points): 2 s on 4 vCPUs (Intel Xeon).", "Together these used 20 vCPU-minutes."]}}